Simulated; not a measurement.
{"reaction": "GaF2Cl → GaFCl + F", "what": "Loss of F from chlorodifluorogallium as a radical, in the gas", "about": "Each species is calculated as one uncharged molecule in vacuum, in its lowest form found, whatever its form in a real solid, liquid or vapour. Molecules are chosen to fill series, and some have never been made.", "series": ["Loss of F from MF2Cl as a radical, in the gas", "Loss of X from GaClX2 as a radical, in the gas", "Loss of F from GaF2Z as a radical, in the gas", "Loss of F from GaFₙCl₃₋ₙ as a radical, in the gas"], "method": {"program": "The DFT code, in Gaussian basis sets, with all electrons and scalar relativity (X2C).", "structures": "Shapes, conformers and spins were searched with the learned potential OrbMol-v2. The lowest few of each spin were then relaxed in PBE0-D3(BJ), which also gave the harmonic vibrations. That used x2c-TZVPPall on C and H, and the energies' basis on other atoms.", "energies": "Single points on those structures, each with a search for lower electronic states, in x2c-TZVPPall (quadruple zeta from K on) with added diffuse functions, and with no counterpoise correction. Open shells are unrestricted, and so is a singlet where that lowers it. Each species has the spin that is lowest in ωB97M-V, which is the main method. ωB97M(2) is a double hybrid.", "CCSD(T)": "On restricted Hartree–Fock orbitals, in x2c-TZVPPall, plus MP2's change on going to x2c-QZVPPall with added diffuse functions. Hf to Hg instead have cc-pwCVTZ-PP and cc-pwCVQZ-PP, with core potentials. The valence is correlated, with any shells just under it, and the rest is frozen. It isn't extrapolated to a complete basis.", "thermal_terms": "An ideal gas at 1 bar, of rigid rotors with PBE0-D3(BJ)'s unscaled harmonic vibrations. The entropy of modes under about 100 cm⁻¹ is damped by Grimme's formula. Only one conformer counts, so entropies and free energies of floppy molecules are rough. All the methods share these terms, and the spin–orbit shift.", "charges_and_bond_orders": "Intrinsic charges and spin populations come from the DFT code's own form of intrinsic atomic orbitals, and bond orders are Wiberg–Mayer indices in similar orbitals.", "spin_orbit_coupling": "Only degenerate radicals' first-order lowering is counted, from their PBE0 orbitals, or for a free atom from the DFT code's built-in PBE atom."}, "check_against_measurements": "This reaction counts as unchecked, as the check had too few cases like it. On 36 measured main-group bond enthalpies (nearly all to H, halogens or alkyls, and none of them to Ga or In), ωB97M-V is off by a mean of 10 kJ/mol (3.1%), and passes the marks that were set beforehand.", "check_of_the_search": "Of 139 random reactions that were searched again, with 2.5 times the effort and other random starts, 0 of 263 species and 2 of 32 saddles came out over 4 kJ/mol lower. The largest fall in a barrier was 41 kJ/mol (13%). The reaction enthalpies moved by a mean of 0.1 kJ/mol (0.04%). That leaves out 1 whose repeat hadn't ended.", "products_less_reactants": {"enthalpy_at_298_K_kJ_per_mol": {"ωB97M-V": 498.5, "PBE0-D3(BJ)": 486.5, "r²SCAN-D4": 495.3, "ωB97M(2)": 503.1, "CCSD(T)": 509.2}, "agreement": "The 5 values agree on its sign. They span 23 kJ/mol, or 5% of ωB97M-V's.", "its_parts_kJ_per_mol": {"ωB97M-V electronic energy": 504.1, "spin–orbit shift": -1.7, "PBE0-D3(BJ) zero-point energy": -7.3, "heating to 298 K": 3.4}, "PBE0-D3(BJ)_entropy_at_298_K_J_per_mol_K": 143, "ωB97M-V_Gibbs_energy_at_1_bar_kJ_per_mol": {"298 K": 456, "500 K": 427, "700 K": 398}, "D3(BJ)_dispersion's_part_of_PBE0's_value_kJ_per_mol": 1.1}, "the_broken_bond_in_PBE0-D3(BJ)": {"ligand": "F", "distances_Å": {"Ga–F": 1.72}, "bond_order": 0.72, "relaxed_force_constant_N_per_m": 459, "ligand's_intrinsic_charge_e": -0.54, "ligand's_Bader_charge_e": -0.7, "electronic_energy_to_part_the_unrelaxed_fragments_kJ_per_mol": 496, "their_relaxation_afterwards_kJ_per_mol": {"the rest": -5, "the ligand": 0}}, "ceilings_on_the_rate": {"method": "A rough ceiling, as no path was searched: the equilibrium constant, times the rate at which the two products would rejoin if every collision of hard spheres 5 Å across did so, and at most kT/h. A barrier to rejoining, a change of spin or the need to line up makes the real rate lower, perhaps by powers of ten. It's the forward rate alone, in the high-pressure limit, so a small molecule at a reactor's pressure can be far slower, and a surface far faster. The rates aren't checked against measurements, and an error of 10 kJ/mol changes one 8-fold at 300 °C. The methods share their entropies, whose error can be tenfold too, and isn't in the spread.", "200 °C": {"log10_of_the_rate_per_s": {"ωB97M-V": -37.6, "PBE0-D3(BJ)": -36.2, "r²SCAN-D4": -37.2, "ωB97M(2)": -38.1, "CCSD(T)": -38.7}, "spread_across_methods_in_powers_of_ten": 2.5, "in_ωB97M-V": {"set_by": "the products' parting", "ΔH_kJ_per_mol": 499, "log10_of_the_prefactor_of_exp(−ΔH/RT)_per_s": 17.5}}, "300 °C": {"log10_of_the_rate_per_s": {"ωB97M-V": -28.0, "PBE0-D3(BJ)": -26.9, "r²SCAN-D4": -27.7, "ωB97M(2)": -28.4, "CCSD(T)": -29.0}, "spread_across_methods_in_powers_of_ten": 2.1, "in_ωB97M-V": {"set_by": "the products' parting", "ΔH_kJ_per_mol": 499, "log10_of_the_prefactor_of_exp(−ΔH/RT)_per_s": 17.5}}, "400 °C": {"log10_of_the_rate_per_s": {"ωB97M-V": -21.3, "PBE0-D3(BJ)": -20.3, "r²SCAN-D4": -21.0, "ωB97M(2)": -21.6, "CCSD(T)": -22.1}, "spread_across_methods_in_powers_of_ten": 1.8, "in_ωB97M-V": {"set_by": "the products' parting", "ΔH_kJ_per_mol": 499, "log10_of_the_prefactor_of_exp(−ΔH/RT)_per_s": 17.5}}}, "species": [{"species": "GaF2Cl", "name": "chlorodifluorogallium", "formula": "ClF2Ga", "spin": "singlet", "starts_relaxed": {"by the learned potential": 16, "by DFT, until clearly higher": 3}, "in_PBE0-D3(BJ)": {"bonds_to_the_centre": [{"ligand": "F", "count": 2, "distances_Å": {"Ga–F": 1.72}, "bond_order": 0.72, "relaxed_force_constant_N_per_m": 459, "ligand's_intrinsic_charge_e": -0.54}, {"ligand": "Cl", "count": 1, "distances_Å": {"Ga–Cl": 2.085}, "bond_order": 1.05, "relaxed_force_constant_N_per_m": 290, "ligand's_intrinsic_charge_e": -0.27}], "angles_degrees": {"Cl–Ga–F": [122], "F–Ga–F": [116]}, "centre's_charge_e": {"intrinsic": 1.35, "Bader": 1.92}, "dipole_moment_D": 1.07, "highest_filled_level_eV": -10.13, "orbital_gap_eV": 7.81, "zero_point_energy_kJ_per_mol": 14.4, "entropy_at_298_K_J_per_mol_K": 312, "strongest_harmonic_infrared_bands_[cm⁻¹,km/mol]": [[180, 37], [190, 32], [446, 32], [707, 84], [742, 103]], "atoms_Å": "Ga 0.000 0.000 0.000; F 0.463 -1.004 -1.318; F -0.006 1.694 -0.297; Cl -0.526 -0.793 1.855"}}, {"species": "GaFCl", "name": "chlorofluorogallium", "formula": "ClFGa", "spin": "doublet", "⟨S²⟩_in_ωB97M-V": 0.753, "starts_relaxed": {"by the learned potential": 8, "by DFT, until clearly higher": 3}, "in_PBE0-D3(BJ)": {"bonds_to_the_centre": [{"ligand": "F", "count": 1, "distances_Å": {"Ga–F": 1.751}, "bond_order": 0.75, "relaxed_force_constant_N_per_m": 379, "ligand's_intrinsic_charge_e": -0.54}, {"ligand": "Cl", "count": 1, "distances_Å": {"Ga–Cl": 2.153}, "bond_order": 1.06, "relaxed_force_constant_N_per_m": 208, "ligand's_intrinsic_charge_e": -0.29}], "angles_degrees": {"Cl–Ga–F": [118]}, "centre's_charge_e": {"intrinsic": 0.83, "Bader": 1.25}, "centre's_intrinsic_spin_population": 0.73, "dipole_moment_D": 2.1, "highest_filled_level_eV": -7.46, "orbital_gap_eV": 3.18, "zero_point_energy_kJ_per_mol": 7.1, "entropy_at_298_K_J_per_mol_K": 297, "strongest_harmonic_infrared_bands_[cm⁻¹,km/mol]": [[145, 11], [386, 49], [657, 102]], "atoms_Å": "Ga 0.000 0.000 0.000; F 0.842 0.375 -1.489; Cl 0.949 -1.337 1.395"}}, {"species": "F", "name": "fluorine atom", "formula": "F", "smiles": "[F]", "spin": "doublet", "⟨S²⟩_in_ωB97M-V": 0.752}], "run_times": ["search over shapes, conformers and spins, with the learned potential OrbMol-v2, 2 runs (3 to 4 atoms): 11 to 16 s each on 4 vCPUs (AMD EPYC).", "PBE0-D3(BJ) relaxations and vibrations, in the DFT code, 3 runs (1 to 4 atoms): 4 to 88 s each on 4 vCPUs (AMD EPYC).", "single points in four functionals, with PBE0's charges and bond orders, in the DFT code, 3 runs (1 to 4 atoms): 3 to 30 s each on 4 vCPUs (AMD EPYC).", "CCSD(T) in a triple-zeta basis, and MP2 in a quadruple-zeta one, in the DFT code (4 atoms): 12 s on 8 vCPUs (AMD EPYC).", "CCSD(T) in a triple-zeta basis, and MP2 in a quadruple-zeta one, in the DFT code, 2 runs (1 to 3 atoms): 4 to 17 s each on 4 vCPUs (AMD EPYC).", "PBE0-D3(BJ) single points of the two unrelaxed fragments, in the DFT code (3 atoms): 7 s on 4 vCPUs (AMD EPYC)."]}